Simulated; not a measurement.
{"formula": "LaYSb2", "space_group": "R-3m", "property": "Mössbauer parameters", "of": {"nucleus": "121Sb"}, "method": {"name": "r²SCAN+rVV10", "program": "dft", "known_error": "In our tests its isomer shifts missed 16 measured ones by 0.5 mm/s on average, and its quadrupole couplings missed 83 measured ones of various elements, three of them Sb's, by 10% in the median."}, "notes": ["The parameters are for atoms at rest. Velocities are for the γ ray of 37.13 keV. The coupling is eQVzz, for the ground level's tabulated quadrupole moment Q of −543 mb (Stone, IAEA, INDC(NDS)-0833, 2021).", "The isomer shift is against InSb, from the density at the nucleus by a straight line that is fitted to the measured shifts of 16 sites. In our tests that line put InSb itself at +0.47 mm/s, and not at zero. How well it ranks similar crystals hasn't been tested.", "Spin–orbit coupling is left out, which can move the gradients at and beside Sb. In our tests it moved some heavy elements' by next to nothing, and Bi's in Bi₂Se₃ by over half."], "values": {"sites": {"Sb": {"isomer_shift_mm_per_s": 1.24, "quadrupole_coupling_mm_per_s": -0.02, "Vzz_1e21_V_per_m2": 0.051, "asymmetry": 0, "Vzz_axis": "along c"}}}, "structure": {"cell": {"a": 4.5, "c": 21.983}, "sites": [["La", "3a", 0, 0, 0], ["Y", "3b", 0, 0, 0.5], ["Sb", "6c", 0, 0, 0.2456]], "relaxed_in": "r²SCAN+rVV10", "starting_structure": "a calculated one from the Alexandria database"}, "ground_state": {"method": "r²SCAN+rVV10", "program": "dft", "energy_above_hull_meV_per_atom": 6, "magnetic_order": "none"}, "notes_on_the_results": {"notes": ["By Löwdin's projections, Sb's valence shell holds 1.54 s and 3.96 p electrons, of which the p orbital along the axis of Vzz holds 1.32 electrons, and the two across it 1.32 each on average. These counts move charge from anions to cations, so they compare only between sites with like neighbours, and to about 0.03 electron. In our tests an imbalance of under 0.2 electron followed the gradient poorly. In a few test crystals an s electron was worth about −19 mm/s of shift, and a p electron +1."]}, "run_times": {"this_property": ["r²SCAN+rVV10 single point with electric field gradients, 2 runs (4 atoms): 9 s (2,916 k-points) and 17 s (8,788 k-points) on 16 vCPUs (AMD EPYC).", "r²SCAN+rVV10 single point (4 atoms, 1,728 k-points): 26 s on 4 vCPUs (AMD EPYC).", "Together these used 8.7 vCPU-minutes."]}}